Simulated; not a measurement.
{"formula": "CoIrTe6", "space_group": "R-3", "property": "optical response and colour of a metal", "method": {"name": "r²SCAN", "program": "dft", "known_error": "In our tests on 21 metals, its reflectance near 633 nm missed the measured one by 4 percentage points in the median, but by 19 to 28 in copper, TiN and AuAl₂, and in an earlier test by 38 in VN."}, "notes": ["The spectrum is that of independent particles, without local fields or spin–orbit coupling. The free electrons' damping isn't calculated, but taken as 0.1 eV. The transitions between bands are smeared by 0.1 eV, and their lifetimes, which would smooth peaks and dips, are left out.", "A reflectance is a flat surface's at normal incidence, and the colour is that of its mirror reflection in daylight. They and ε are means over polarisations. The film is free-standing and has that mean ε, and the sunlight is AM1.5G. The sphere is far smaller than the wavelength, and a value for a range is a mean over photon energy. The dip is the lowest clear local minimum from 390 to 750 nm, and its place is only rough.", "The lowest plasmon is taken as the first energy at which ε₁ rises through zero with an ε₂ under 2, or under 5 if that zero is sharp. The strongest peak of energy loss can lie far higher. Over 8 eV ε₁ often grazes zero, so the plasmon can be many eV wide, and another zero could have counted. Its energy hasn't been tested against measurement."], "values": {"unscreened_plasma_energy_of_free_electrons_eV": 3.16, "least_unscreened_plasma_energy_over_polarisations_eV": 2.86, "polarisation_of_plasmon_and_onset": "along c", "lowest_plasmon_eV": 18.4, "interband_onset_eV": null, "reflectance_percent": {"450 nm": 57, "550 nm": 61, "633 nm": 59, "650 nm": 58}, "permittivity_at_633_nm": {"ε1": 5.1, "ε2": 29}, "dip_in_reflectance": {"wavelength_nm": 430, "reflectance_percent": 56}, "interband_ε2": {"0.5 eV": 65, "0.75 eV": 39, "1 eV": 33, "1.25 eV": 33, "1.5 eV": 28, "2 eV": 29, "3 eV": 20, "5 eV": 4.8}, "colour_CIELAB": {"L*": 82, "a*": -2, "b*": 2, "C*": 4}, "sunlight_absorbed_by_an_opaque_piece_percent": 41, "daylight_through_a_10_nm_film_percent": 16, "width_of_hyperbolic_range_eV": 0.0, "absorption_of_a_small_sphere_in_water_um2_per_um3": {"400 to 700 nm": 11, "700 to 1350 nm": 4.0}, "mean_interband_ε2_from_800_to_2500_nm": 37}, "structure": {"cell": {"a": 6.509, "c": 15.894}, "sites": [["Co", "3a", 0, 0, 0], ["Ir", "3b", 0, 0, 0.5], ["Te", "18f", 0.0093, 0.316, 0.7487]], "relaxed_in": "r²SCAN", "starting_structure": "a calculated one from the Alexandria database"}, "ground_state": {"method": "r²SCAN", "program": "dft", "energy_above_hull_meV_per_atom": 96, "magnetic_order": "none"}, "notes_on_the_results": {"notes": ["The free electrons' plasma energy is 3.16 eV (2.9 across c and 3.7 along c). The plasmon is given for light polarised along c, where the crystal conducts best. That polarisation's ε₁ first rises through zero at 0.96 eV, but with an ε₂ of 45 that is too damped to count as a plasmon. The lowest zero that is sharp, or has little loss, is the plasmon at 18.40 eV.", "For light polarised along c, the ε₂ of the transitions between bands is already over 1 at 0.3 eV, the lowest energy that is looked at, so no onset is given. A clear window, in which it stays under 1 just above the plasmon, is looked for only where the plasmon lies under 5 eV.", "At 633 nm, by axis, ε is 13 + 28i across c and −9.7 + 29i along c. Depending on the polarisation, it reflects 55% across c and 66% along c, a contrast of 11 points.", "The absorption of a small sphere of it in water has no strong, clear peak between 0.5 and 5 eV, but rises to 100 μm² per μm³ by 5 eV. The sphere's plasmon needs ε₁ near −3.5 and a small ε₂.", "From 1.16 eV to 2.38 eV, ε₁ is negative for one polarisation and positive for another, and that is the widest of several such stretches. But to count as hyperbolic it has to be larger in size than ε₂ in both, and no such range is 0.05 eV wide. Within that stretch it comes nearest at 2.02 eV, where ε is 11 + 29i across c and −10 + 28i along c."]}, "run_times": {"this_property": ["r²SCAN single point with independent-particle optics (8 atoms, 7×7×7 k-mesh, 131 bands, k·p interpolation between the k-points): 1.8 min on 4 vCPUs (AMD EPYC)."]}}